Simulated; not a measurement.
{"molecule": "[LiBr]2", "what": "The cross section and rate for the ionisation of lithium bromide dimer by electrons, with its polarisability, in the gas", "formula": "Br2Li2", "about": "Each species is calculated as one molecule in vacuum, in its lowest form found. Molecules are chosen to fill series, and some have never been made.", "series": ["The ions of the dimer of LiX, in the gas"], "method": {"structure": "The lowest form found of the neutral, a singlet, from starts that the learned potential OrbMol-v2 proposed. It was relaxed in ωB97X-D3(BJ), in PySCF.", "cross_section": "The binary-encounter-Bethe (BEB) model of Kim and Rudd (Phys. Rev. A 50, 3954), a formula with no fitted constant, on the binding and kinetic energies of Hartree–Fock orbitals from PySCF 2.15.1. Those are in def2-TZVP. The level with the largest share (94%) of the orbital that ωB97X-D3(BJ)'s ion lacks is moved to ωB97M-V's vertical ionisation energy, as is any that lies above that, and the others keep Hartree–Fock's energies, which are often too deep. The rates depend strongly on those levels, so they're rougher than the peak. It's the total over all the ions that a collision gives, but leaves out excitation followed by autoionisation. Orbitals of like energies are listed together. Atoms beyond Ne have that basis uncontracted, and SBKJC core potentials, after Huo and Kim (Chem. Phys. Lett. 319, 576). Ionisation from those cores is left out.", "on_G₀W₀'s_levels": "The same sum, on ωB97X-D3(BJ)'s orbitals in that basis, with their binding energies from PySCF's G₀W₀ (density-fitted, by analytic continuation), and with no level moved. Each estimates a band of the photoelectron spectrum, without spin–orbit coupling, though beyond about 20 eV a real band often breaks up into satellites. Levels that DFT puts deeper than 40 eV only keep DFT's energies, and are marked so. A level's make-up is Löwdin's, in the free atoms' orbitals.", "dipole_and_polarisability": "ωB97M-V without its VV10 term, in PySCF, with all electrons in x2c-TZVPPall and diffuse functions. The polarisability is the electronic part alone, from the dipole in small static fields."}, "checks_against_measurements": ["On 13 measured peak cross sections of main-group molecules (etchants, CO2 and halides of Si, Ga, Ge and Sn), BEB on Hartree–Fock's levels is off by a mean of 1.54 Å² (20.6%), and it misses the limits that were set beforehand (20% in values, 50% in their differences, and 85% of those with the right sign). Its mean signed error is -9.8%, and its largest is 3.71 Å². Its differences between related molecules are 38% off, and 10 of the 11 that are clearly not zero have the right sign. On those 13, BEB on G₀W₀'s levels is off by 22.7%, and misses the limits too. On 7 more (alcohols, oxides of nitrogen and C2H2), which are too few to judge, the two are off by 12.5% and 20.6%, or 16.1% and 19.5% with a rough value for SiMe4.", "The rates, and the cross sections away from the peak, aren't checked.", "On 240 measured photoelectron bands up to 20 eV, of 50 small closed-shell molecules with no metal (matched in order), G₀W₀ is off by a mean of 0.24 eV (1.6%) and at most 1.0 eV, which passes the limit of 3% that was set beforehand. On 58 measured first bands of closed shells, many with heavy atoms, G₀W₀ is off by a mean of 0.15 eV (1.3%) and at most 0.5 eV, which passes the limit of 3% that was set beforehand. Radicals' aren't checked.", "On 16 measured polarisabilities (of hydrides, halides, three metallocenes and OsO4), ωB97M-V is off by a mean of 0.31 Å³ (3.6%), which passes the limit of 6% that was set beforehand, as do its trends. It had no case like this one, so this counts as unchecked."], "vertical_ionisation_energy_eV": {"ωB97M-V": 9.97, "PBE0-D3(BJ)": 9.59, "r²SCAN-D4": 9.44, "B2GP-PLYP-D3(BJ)": 9.87, "CCSD(T)": 10.14}, "Hartree–Fock_orbitals_[binding_eV,kinetic_eV,electrons]": [[10.4, 17.2, 2, "moved to the ionisation energy"], [10.7, 18.4, 2], [10.8, 16.0, 2], [11.1, 16.9, 4], [12.0, 17.0, 2], [26.6, 13.2, 4], [67.1, 98.0, 4]], "BEB_cross_section_Å²": {"10 eV": 0.00583, "12 eV": 1.01, "15 eV": 3.59, "20 eV": 6.79, "30 eV": 10.1, "50 eV": 11.9, "70 eV": 11.7, "100 eV": 10.7, "200 eV": 7.81, "500 eV": 4.31, "1000 eV": 2.55}, "its_peak": {"eV": 55, "Å²": 11.9}, "BEB_rate_coefficient_for_Maxwellian_electrons_m³_per_s": {"kT = 2 eV": {"value": 5.4e-16, "with_the_methods'_highest_and_lowest_ionisation_energies": [5.2e-16, 6.1e-16]}, "kT = 3 eV": {"value": 4.2e-15, "with_the_methods'_highest_and_lowest_ionisation_energies": [4.1e-15, 4.5e-15]}, "kT = 5 eV": {"value": 2.4e-14, "with_the_methods'_highest_and_lowest_ionisation_energies": [2.4e-14, 2.6e-14]}, "kT = 10 eV": {"value": 1.1e-13, "with_the_methods'_highest_and_lowest_ionisation_energies": [1.1e-13, 1.1e-13]}}, "on_G₀W₀'s_levels": {"G₀W₀_levels_[binding_eV,kinetic_eV,electrons,make-up]": [[10.1, 17.4, 2, "100% Br 4p"], [10.4, 18.5, 2, "99% Br 4p"], [10.5, 16.1, 2, "99% Br 4p"], [10.7, 17.1, 4, "96% Br 4p"], [11.5, 17.3, 2, "94% Br 4p"], [22.8, 13.5, 4, "94% Br 4s"], [57.9, 97.9, 4, "99% Li 1s", "DFT's"]], "BEB_cross_section_Å²": {"12 eV": 1.33, "15 eV": 4.05, "20 eV": 7.34, "30 eV": 10.9, "50 eV": 12.7, "70 eV": 12.4, "100 eV": 11.4, "200 eV": 8.27, "500 eV": 4.56, "1000 eV": 2.69}, "its_peak": {"eV": 54, "Å²": 12.7}, "BEB_rate_coefficient_for_Maxwellian_electrons_m³_per_s": {"kT = 2 eV": 6.3e-16, "kT = 3 eV": 4.8e-15, "kT = 5 eV": 2.7e-14, "kT = 10 eV": 1.2e-13}, "agreement": "Its first level, at 10.08 eV, is 1% above ωB97M-V's vertical ionisation energy without its spin–orbit shift. Its peak is 7% above that on Hartree–Fock's levels, and its rate at kT = 3 eV is 14% above theirs."}, "in_ωB97M-V": {"dipole_moment_D": 0.01, "mean_polarisability_Å³": 9.47}, "atoms_in_ωB97X-D3(BJ)_Å": "Li 0.000 0.000 0.000; Br 0.051 -2.310 -0.316; Li 2.209 -1.435 -0.191; Br 2.158 0.875 0.122", "run_times": ["ωB97X-D3(BJ) relaxations of a neutral species, with its vibrations, and its single points in four functionals and with spin–orbit coupling, and its ions at that structure, its Hartree–Fock orbitals and its dipole in small fields, in PySCF (4 atoms): 137 s on 4 vCPUs (AMD EPYC).", "ωB97X-D3(BJ) single points of a neutral and its cation, with the neutral's Hartree–Fock orbitals and G0W0 levels, in PySCF (4 atoms): 25 s on 4 vCPUs (AMD EPYC)."]}